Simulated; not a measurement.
{"formula": "Sr2Rh4InAs3", "space_group": "P-4m2", "property": "orbital make-up of the electronic states", "method": {"name": "r²SCAN, with Löwdin's projections of the states", "program": "our DFT code", "known_error": "In our tests on 61 crystals, our DFT code and VASP agreed within 0.05 eV on a centre and 1 point on a share nine times in ten, but another choice of orbitals often changes a share by 10 to 60% of itself, and typically moves a centre by 0.1 eV, or by 0.3 for an early metal's d and 0.7 for a metal's p."}, "notes": ["Our DFT code projects the states on free atoms' orbitals, made orthogonal by Löwdin's method, and our own script averages over energy, so counts and shares are approximate.", "A shell's centre is the mean energy of the middle 80% of its filled states, over all its element's atoms, and its marks are the means around their 10% and 90% points. Its count includes its share of the bonds, so a formally empty shell has one too.", "Energies are from the Fermi level, and states are counted down to −12 eV, or −17 for In 5s, In 5p, As 4s and As 4p. A shell may have gaps between its marks, so its centre is a mean and needn't be a level. Weight in a distant band can pull a mark far out, and the centre too.", "Densities of states are of both spins, and are converged to about 5%, except beside narrow peaks and in dips. Those at the Fermi level are averaged over about 0.1 eV, so beside a steep edge they take in its tail.", "The rest of the states lies in shells that aren't named, such as most elements' outer s, or in no orbital, as between the atoms. Most metals' empty p shells aren't projected on, so their neighbours' counts and shares take in part of that weight.", "The empty d shell of Sr is projected on for the shares, and not for the counts.", "The d shell of Sr is wide enough to take in part of the neighbours' states, so its weight at the Fermi level can be too high.", "These states are calculated without spin–orbit coupling, which would split In 5p."], "values": {"filled_shells": {"Rh 4d": {"electrons_per_atom": 8.5, "centre_eV": -2.61, "lower_mark_eV": -4.8, "upper_mark_eV": -1.1}, "In 5s": {"electrons_per_atom": 1.2, "centre_eV": -6.11, "lower_mark_eV": -8.2, "upper_mark_eV": -1.8}, "In 5p": {"electrons_per_atom": 2.0, "centre_eV": null, "lower_mark_eV": null, "upper_mark_eV": -0.5}, "As 4s": {"electrons_per_atom": 1.6, "centre_eV": -11.86, "lower_mark_eV": -12.4, "upper_mark_eV": -7.1}, "As 4p": {"electrons_per_atom": 3.7, "centre_eV": -4.14, "lower_mark_eV": -5.8, "upper_mark_eV": -0.9}}, "states_at_the_fermi_level_per_eV_per_atom": 0.44, "mean_states_per_eV_per_atom_in_ranges_from_the_fermi_level": {"−1.5 to 0 eV": 0.57, "−0.3 to 0 eV": 0.6, "0 to 0.3 eV": 0.55, "0 to 1.5 eV": 0.49}, "shares_at_the_fermi_level_percent": {"Rh 4d": 47, "As 4p": 21, "Sr 4d": 14, "In 5p": 10, "In 5s": 1, "As 4s": 1, "the rest": 6}, "states_at_the_fermi_level_per_eV_per_atom_of_its_element": {"Sr 4d": 0.31, "Rh 4d": 0.51, "In 5s": 0.062, "In 5p": 0.42, "As 4s": 0.018, "As 4p": 0.3}}, "structure": {"cell": {"a": 4.265, "c": 10.603}, "sites": [["Sr", "2g", 0, 0.5, 0.246], ["Rh", "1a", 0, 0, 0], ["Rh", "1b", 0.5, 0.5, 0], ["Rh", "2g", 0, 0.5, 0.6441], ["In", "1c", 0.5, 0.5, 0.5], ["As", "1d", 0, 0, 0.5], ["As", "2g", 0, 0.5, 0.8724]], "relaxed_in": "r²SCAN", "starting_structure": "a calculated one from the Alexandria database"}, "ground_state": {"method": "r²SCAN", "program": "our DFT code", "energy_above_hull_meV_per_atom": 73, "magnetic_order": "none"}, "notes_on_the_results": {"notes": ["Part of In 5p lies far down, among the s bands, which pull its lower mark down to −9.7 eV, and can pull its centre too, which comes out at −3.49 eV, so neither is given as a value.", "Within 1.5 eV of the Fermi level the density of states, per eV and atom and averaged over about 0.1 eV, is highest (0.81) at −1.40 eV. Within 1.5 eV of the Fermi level it is lowest (0.30) at the upper end of that range."]}, "run_times": {"this_property": ["Our DFT code, r²SCAN single point with density of states, 2 runs (10 atoms, 256 k-points, 1,792-point k-mesh for the density of states): 36 to 44 s each on 16 vCPUs (AMD EPYC).", "Of these, the runs added for the analysis of the shells (methods run: r²SCAN) used 12 vCPU-minutes.", "Of these, the runs added for the analysis of the Fermi level (methods run: r²SCAN) used 9.6 vCPU-minutes.", "A calculation may also rest on runs that weren't added for it."]}}